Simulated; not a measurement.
{"formula": "Hf2ZrZn6", "space_group": "P6/mmm", "property": "plasma frequency and Fermi velocity", "method": {"name": "r²SCAN", "program": "The DFT code and BoltzTraP2 26.3.1", "known_error": "In our tests on 28 metals, its plasma frequencies missed the measured ones by 13% in the median and were mostly too high, most of all in the magnets Fe and FeSn, at 1.7 and 2.6 times the measured."}, "notes": ["BoltzTraP2 interpolated the bands from 132 irreducible k-points. The sums over the Fermi surface are at 300 K, without spin–orbit coupling. The plasma frequency is Drude's, unscreened. All electrons are taken to have one mean free path λ, which isn't calculated. Correlations that make electrons heavier are left out."], "structure": {"cell": {"a": 7.395, "c": 3.167}, "sites": [["Hf", "2c", "1/3", "2/3", 0], ["Zr", "1a", 0, 0, 0], ["Zn", "6k", 0.3341, 0, 0.5]], "relaxed_in": "r²SCAN", "starting_structure": "a calculated one from the Alexandria database"}, "values": {"plasma_frequency_eV": 4.43, "rms_fermi_velocity_1e5_m_per_s": 4.53, "resistivity_times_mean_free_path_1e-16_ohm_m2": 12.0, "lowest_plasma_frequency_eV": 4.34, "highest_plasma_frequency_eV": 4.6, "resistivity_times_mean_free_path_along_best_axis_1e-16_ohm_m2": 10.6, "resistivity_times_mean_free_path_along_worst_axis_1e-16_ohm_m2": 12.8}, "ground_state": {"method": "r²SCAN", "program": "dft", "energy_above_hull_meV_per_atom": 14, "magnetic_order": "none"}, "notes_on_the_results": {"notes": ["The plasma frequency is 4.34 eV in the ab plane and 4.60 along c, with a root mean square of 4.43. On their own k-mesh, these sums have 0.61 states per eV and atom at the Fermi level.", "The resistivity times λ is 12.8 × 10⁻¹⁶ Ω m² in the ab plane and 10.6 along c, with a harmonic mean of 12.0."]}, "run_times": {"this_property": ["r²SCAN single point with band energies, 2 runs (9 atoms, 324 k-points): 20 s (bands at 64 k-points) and 25 s (bands at 132 k-points) on 4 vCPUs (AMD EPYC).", "r²SCAN single point with band energies (9 atoms, 324 k-points, bands at 320 k-points): 18 s on 16 vCPUs (AMD EPYC).", "BoltzTraP2, band interpolation and Boltzmann transport, 2 runs (9 atoms, 7 bands): 6 s (64 irreducible k-points) and 6 s (132 irreducible k-points) on 4 vCPUs (AMD EPYC).", "Together these used 8.6 vCPU-minutes."]}}